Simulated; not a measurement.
{"formula": "CrO(SeO4)", "space_group": "P-1", "property": "lattice thermal conductivity", "of": {"temperature_K": 300}, "method": {"name": "the phonons' Boltzmann equation with three-phonon, four-phonon and isotope scattering but none by spins, and wave-like tunnelling between branches, on forces from r²SCAN", "program": "The DFT code, phono3py 4.13 and FourPhonon 1.3, with our own scripts for the force constants", "known_error": "In our test of r²SCAN near 300 K on 44 crystals that are bonded in three dimensions, it lay typically 13% above single crystals' measured values and 50% above polycrystals', and one in ten was off by a factor of 2. None of those was a metal or a magnet, or held hydrogen."}, "notes": ["The crystal is taken as perfectly ordered, and any mixing of its elements on one kind of site, as in a solid solution, would usually lower the conductivity, and greatly if their masses differ widely.", "The conductivity is a mean over directions, for the perfect lattice as it is at 0 K, whether or not that survives to this temperature.", "The force constants were fitted to the forces in 68 randomly displaced supercells, with Born charges found by perturbation theory with PBEsol+U, on the crystal as relaxed in that, with a U of 2.8 eV on Cr.", "The forces are those of the antiferromagnetic state that was calculated, at 0 K. Heat that the spins carry is left out, and so is their scattering of phonons. That scattering would lower the lattice's part, above all where the spins are disordered. In our test at 300 K, MnF₂, MnO and MnTe, and NiO and Fe₂O₃ with a U, came out at 0.7 to 1.4 times their measured conductivities, but Cr₂O₃ at 3.4 times.", "The strongest bonds set the cubic forces' share, which says little of a loosely held atom.", "The carriers' medians are weighted by the heat that each mode carries, and that of the free path needn't be the product of the other two. These medians follow whichever modes still carry the heat, so more scattering can raise them.", "The carriers' speed along a direction is only its part that way, and the figures that name no direction are of the mean.", "Branches are counted from the lowest at each wavevector.", "The phonons' mesh has 567 wavevectors, and a listed mode's share of the heat is that of all its equivalent wavevectors together. The modes nearest Γ also stand for the longer waves that the mesh misses, so their shares, and those of the lowest frequencies, depend on the mesh. The four-phonon rates are sampled at random, so the lifetime and share of a mode that is scattered mostly that way can be far off.", "Tunnelling between branches is in the conductivity, and is left out of the shares of the heat and of the medians.", "An element's sites are numbered in the order in which the structure lists them.", "The heat capacity and the diffusivity too are the vibrations' alone.", "Wavevectors q are in the reciprocal axes of the conventional cell.", "The remaining notes are on the crystal's structure and ground state.", "r²SCAN can choose the wrong magnetic order, or give one to a crystal that really has none."], "caution": "The crystal's structure or ground state is in some doubt; see the notes after the results.", "values": {"conductivity_W_per_m_K": 5.0, "conductivity_by_axis_W_per_m_K": {"a": 4.3, "b": 4.4, "c": 6.4}, "principal_conductivities_W_per_m_K": [3.1, 5.6, 6.4], "isotopically_pure_conductivity_W_per_m_K": 5.0, "conductivity_in_100_nm_grains_W_per_m_K": 3.8, "conductivity_by_axis_within_one_100_nm_grain_W_per_m_K": {"a": 3.4, "b": 3.3, "c": 4.8}, "frequency_below_which_heat_is_carried_in_100_nm_grains_cm-1": {"50%": 91, "90%": 348}, "percent_of_heat_by_the_lowest_three_branches_in_100_nm_grains": 58, "lattice_thermal_diffusivity_mm2_per_s": 2.1, "isochoric_heat_capacity_MJ_per_m3_K": 2.44, "heat_carriers": {"median_free_path_nm": 15, "median_speed_km_per_s": 3.2, "median_lifetime_ps": 4.9, "percent_of_heat_capacity_that_carries_half_the_heat": 1.1}, "heat_carriers_along_the_best_direction": {"median_speed_km_per_s": 2.8, "median_lifetime_ps": 5.5, "percent_of_heat_capacity_that_carries_half_the_heat": 0.69}, "heat_carriers_along_the_worst_direction": {"median_speed_km_per_s": 1.9, "median_lifetime_ps": 3.3, "percent_of_heat_capacity_that_carries_half_the_heat": 1.2}, "frequency_below_which_heat_is_carried_cm-1": {"50%": 70, "90%": 305}, "percent_of_heat_by_frequency_cm-1": {"0 to 50": 29, "50 to 100": 37, "100 to 150": 12, "150 to 200": 6, "200 to 250": 3, "250 to 300": 2, "300 to 350": 3, "350 to 400": 2, "400 to 450": 1, "over 450": 4}, "percent_of_heat_by_branch": {"1": 23, "2": 28, "3": 17, "4": 5, "5": 3, "6": 2, "7 to 42": 22}, "modes_that_carry_the_most_heat": [{"branch": 3, "at": "q = (0, 0, 1/7)", "equivalent_wavevectors": 2, "frequency_cm-1": 56, "speed_km_per_s": 7.2, "lifetime_ps": 17, "percent_of_heat": 2.9}, {"branch": 2, "at": "q = (0, 0, 1/7)", "equivalent_wavevectors": 2, "frequency_cm-1": 33, "speed_km_per_s": 5.9, "lifetime_ps": 24, "percent_of_heat": 2.8}, {"branch": 1, "at": "q = (0, 0, 1/7)", "equivalent_wavevectors": 2, "frequency_cm-1": 29, "speed_km_per_s": 3.8, "lifetime_ps": 51, "percent_of_heat": 2.5}, {"branch": 3, "at": "q = (0, 1/9, −1/7)", "equivalent_wavevectors": 2, "frequency_cm-1": 59, "speed_km_per_s": 6.8, "lifetime_ps": 16, "percent_of_heat": 2.5}, {"branch": 2, "at": "q = (0, 1/9, 0)", "equivalent_wavevectors": 2, "frequency_cm-1": 27, "speed_km_per_s": 3.9, "lifetime_ps": 45, "percent_of_heat": 2.3}, {"branch": 2, "at": "q = (0, 1/9, −1/7)", "equivalent_wavevectors": 2, "frequency_cm-1": 33, "speed_km_per_s": 4.5, "lifetime_ps": 25, "percent_of_heat": 1.7}, {"branch": 1, "at": "q = (0, 1/9, 0)", "equivalent_wavevectors": 2, "frequency_cm-1": 26, "speed_km_per_s": 3.4, "lifetime_ps": 42, "percent_of_heat": 1.7}, {"branch": 2, "at": "q = (1/9, 0, 0)", "equivalent_wavevectors": 2, "frequency_cm-1": 28, "speed_km_per_s": 3.6, "lifetime_ps": 37, "percent_of_heat": 1.7}], "heat_capacity_weighted_anharmonic_linewidth_percent_of_frequency": 2.6, "cubic_forces_at_classical_thermal_displacements_percent_of_harmonic": 16, "four_phonon_percent_of_heat_carrying_phonons_scattering": 21, "tunnelling_percent_of_conductivity": 9}, "structure": {"cell": {"a": 5.242, "b": 5.265, "c": 7.008, "alpha": 109.67, "beta": 109.46, "gamma": 91.14}, "sites": [["Cr", "1a", 0, 0, 0], ["Cr", "1b", 0, 0, 0.5], ["Se", "2i", 0.3788, 0.6244, 0.2512], ["O", "2i", 0.0442, 0.9585, 0.7419], ["O", "2i", 0.2507, 0.7336, 0.0482], ["O", "2i", 0.2748, 0.7575, 0.4583], ["O", "2i", 0.2855, 0.3237, 0.6558], ["O", "2i", 0.3174, 0.2908, 0.1579]], "relaxed_in": "r²SCAN", "starting_structure": "a calculated one from the Alexandria database"}, "ground_state": {"method": "r²SCAN", "program": "dft", "energy_above_hull_meV_per_atom": 55, "magnetic_order": "antiferromagnetic", "kind_of_order_is_decided_in_this_method": false}, "notes_on_the_results": {"notes": ["The direction of the lowest principal value lies 44° from a.", "The conductivity would be 32% higher without four-phonon scattering, and 1% lower in the relaxation-time approximation.", "Our own correction for the longest sound waves, which phono3py's mesh samples poorly, gives 13% of the conductivity.", "The grains' walls are taken to scatter every phonon. The conductivity in grains includes 0.44 W/(m K) of tunnelling, which was calculated again with the walls' scattering added to the modes' widths. The values by axis within one grain include tunnelling.", "Tunnelling isn't calculated again for the mean values without four-phonon scattering and with one isotope of each element, but is held at 0.43 W/(m K).", "By the fitted force constants, the lowest optical mode at Γ is 73 cm⁻¹, with 71% of its kinetic energy on O (27% on O2 and 20% on O3) and 29% on Se; and the lowest mode of the waves that double the cell, at q = (0, 1/2, 1/2), is 59 cm⁻¹, with 49% of its kinetic energy on O (16% on O5 and 10% on O3), 33% on Se and 18% on Cr (18% on Cr2). A mode can be low because its atoms are heavy, so these shares needn't show which atom is held most loosely.", "A separate calculation of its harmonic spectrum, by frozen waves, found no imaginary mode at its own wavevectors.", "The remaining notes are on the crystal's structure and ground state.", "The magnetic order is undecided, since the lowest states are too close to rank with confidence.", "Without a U, the gap in r²SCAN of a compound with moments on an open d shell can be several times too narrow."]}, "run_times": {"this_property": ["Drawing of randomly displaced supercells: 4 s on 4 vCPUs (AMD EPYC).", "r²SCAN single point, 74 runs (spin-polarised): from 50 s (84 atoms, 16 k-points) to 6.4 min (140 atoms, 36 k-points) on 16 vCPUs, summing to 3.0 h.", "PBEsol+U single point, 9 runs (28 atoms, spin-polarised): from 13 s (36 k-points) to 31 s (192 k-points) on 16 vCPUs (AMD EPYC), summing to 2.4 min.", "PBEsol+U search for the lowest filling of the orbitals (28 atoms, 8 k-points, spin-polarised, light settings): 21 s on 4 vCPUs (AMD EPYC).", "PBEsol+U relaxation, 2 runs (28 atoms, spin-polarised): 49 s (120 k-points, 6 steps) and 57 s (60 k-points, 9 steps) on 16 vCPUs (AMD EPYC).", "PBEsol+U single point with band energies, 3 runs (28 atoms, 120 k-points, spin-polarised): from 25 s (bands at 31 k-points) to 46 s (bands at 198 k-points) on 16 vCPUs (AMD EPYC), summing to 1.7 min.", "PBEsol+U DFPT permittivity and Born charges with their ground state (28 atoms, 120 k-points, 390-point k-mesh for the density and further k-points of its own for the field's response, spin-polarised): 13 min on 32 vCPUs (Intel Xeon).", "phono3py and FourPhonon, phonon Boltzmann transport with three-phonon scattering and randomly sampled four-phonon processes, after a fit of force constants to given forces (14 atoms, 567 three-phonon q-points): 10 min on 16 vCPUs (AMD EPYC).", "Together these used 59 vCPU-hours."]}}